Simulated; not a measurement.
{"formula": "La2TiS5", "space_group": "Pnma", "property": "lattice thermal conductivity", "of": {"temperature_K": 300}, "method": {"name": "the phonons' Boltzmann equation with three-phonon, four-phonon and isotope scattering, and wave-like tunnelling between branches, on forces from r²SCAN", "program": "The DFT code, phono3py 4.13 and FourPhonon 1.3, with our own scripts for the force constants", "known_error": "In our test of r²SCAN near 300 K on 44 crystals that are bonded in three dimensions, it lay typically 13% above single crystals' measured values and 50% above polycrystals', and one in ten was off by a factor of 2."}, "notes": ["The crystal is taken as perfectly ordered, and any mixing of its elements on one kind of site, as in a solid solution, would usually lower the conductivity, and greatly if their masses differ widely.", "The conductivity is a mean over directions, for the perfect lattice as it is at 0 K, whether or not that survives to this temperature.", "The force constants were fitted to the forces in 46 randomly displaced supercells, with Born charges found by perturbation theory with r²SCAN.", "The strongest bonds set the cubic forces' share, which says little of a loosely held atom.", "The carriers' medians are weighted by the heat that each mode carries, and that of the free path needn't be the product of the other two. These medians follow whichever modes still carry the heat, so more scattering can raise them.", "Branches are counted from the lowest at each wavevector.", "The phonons' mesh has 175 wavevectors, and a listed mode's share of the heat is that of all its equivalent wavevectors together. The modes nearest Γ also stand for the longer waves that the mesh misses, so their shares, and those of the lowest frequencies, depend on the mesh.", "Tunnelling between branches is in the conductivity, and is left out of the shares of the heat and of the medians.", "An element's sites are numbered in the order in which the structure lists them.", "Wavevectors q are in the reciprocal axes of the conventional cell."], "structure": {"cell": {"a": 11.31, "b": 8.161, "c": 7.338}, "sites": [["La", "8d", 0.1696, 0.0017, 0.0733], ["Ti", "4c", 0.0096, 0.25, 0.5744], ["S", "4c", 0.0077, 0.25, 0.933], ["S", "4c", 0.1907, 0.25, 0.3771], ["S", "4c", 0.2988, 0.25, 0.859], ["S", "8d", 0.0633, 0.5304, 0.6775]], "relaxed_in": "r²SCAN", "starting_structure": "a calculated one from the Alexandria database"}, "values": {"conductivity_W_per_m_K": 2.1, "conductivity_by_axis_W_per_m_K": {"a": 1.8, "b": 2.8, "c": 1.9}, "isotopically_pure_conductivity_W_per_m_K": 2.2, "conductivity_in_100_nm_grains_W_per_m_K": 1.6, "conductivity_by_axis_within_one_100_nm_grain_W_per_m_K": {"a": 1.2, "b": 2.2, "c": 1.4}, "frequency_below_which_heat_is_carried_in_100_nm_grains_cm-1": {"50%": 58, "90%": 153}, "percent_of_heat_by_the_lowest_three_branches_in_100_nm_grains": 58, "lattice_thermal_diffusivity_mm2_per_s": 1.2, "isochoric_heat_capacity_MJ_per_m3_K": 1.8, "heat_carriers": {"median_free_path_nm": 26, "median_speed_km_per_s": 2.8, "median_lifetime_ps": 8.6, "percent_of_heat_capacity_that_carries_half_the_heat": 0.57}, "frequency_below_which_heat_is_carried_cm-1": {"50%": 47, "90%": 128}, "percent_of_heat_by_frequency_cm-1": {"0 to 40": 37, "40 to 60": 29, "60 to 80": 13, "80 to 100": 6, "100 to 120": 4, "120 to 140": 3, "140 to 160": 2, "160 to 180": 1, "180 to 200": 1, "over 200": 4}, "percent_of_heat_by_branch": {"1": 22, "2": 24, "3": 22, "4": 7, "5": 4, "6": 1, "7 to 96": 22}, "modes_that_carry_the_most_heat": [{"branch": 3, "at": "q = (1/5, 1/5, 0)", "equivalent_wavevectors": 4, "frequency_cm-1": 58, "speed_km_per_s": 5.3, "lifetime_ps": 11, "percent_of_heat": 4.1}, {"branch": 3, "at": "q = (0, 1/5, 0)", "equivalent_wavevectors": 2, "frequency_cm-1": 46, "speed_km_per_s": 5.4, "lifetime_ps": 16, "percent_of_heat": 3.9}, {"branch": 2, "at": "q = (1/5, 0, 0)", "equivalent_wavevectors": 2, "frequency_cm-1": 20, "speed_km_per_s": 3.3, "lifetime_ps": 62, "percent_of_heat": 3.9}, {"branch": 3, "at": "q = (0, 0, 1/7)", "equivalent_wavevectors": 2, "frequency_cm-1": 33, "speed_km_per_s": 5.0, "lifetime_ps": 21, "percent_of_heat": 3.2}, {"branch": 1, "at": "q = (0, 1/5, 0)", "equivalent_wavevectors": 2, "frequency_cm-1": 28, "speed_km_per_s": 3.3, "lifetime_ps": 32, "percent_of_heat": 3.0}, {"branch": 3, "at": "q = (1/5, 0, 0)", "equivalent_wavevectors": 2, "frequency_cm-1": 31, "speed_km_per_s": 4.9, "lifetime_ps": 22, "percent_of_heat": 2.9}, {"branch": 3, "at": "q = (1/5, 0, 1/7)", "equivalent_wavevectors": 4, "frequency_cm-1": 44, "speed_km_per_s": 4.5, "lifetime_ps": 12, "percent_of_heat": 2.6}, {"branch": 4, "at": "q = (1/5, 1/5, 1/7)", "equivalent_wavevectors": 8, "frequency_cm-1": 66, "speed_km_per_s": 4.6, "lifetime_ps": 5.4, "percent_of_heat": 2.5}], "heat_capacity_weighted_anharmonic_linewidth_percent_of_frequency": 2.0, "cubic_forces_at_classical_thermal_displacements_percent_of_harmonic": 15, "four_phonon_percent_of_heat_carrying_phonons_scattering": 4, "tunnelling_percent_of_conductivity": 13}, "ground_state": {"method": "r²SCAN", "program": "dft", "energy_above_hull_meV_per_atom": 17, "magnetic_order": "none"}, "notes_on_the_results": {"notes": ["The conductivity would be 4% higher without four-phonon scattering, and unchanged in the relaxation-time approximation.", "Our own correction for the longest sound waves, which phono3py's mesh samples poorly, gives 16% of the conductivity.", "The grains' walls are taken to scatter every phonon. The conductivity in grains includes 0.28 W/(m K) of tunnelling, which was calculated again with the walls' scattering added to the modes' widths. The values by axis within one grain include tunnelling.", "Tunnelling isn't calculated again for the mean values without four-phonon scattering and with one isotope of each element, but is held at 0.27 W/(m K).", "By the fitted force constants, the lowest optical mode at Γ is 58 cm⁻¹, moving the atoms mostly along c, with 85% of its kinetic energy on La and 15% on S; and the lowest mode of the waves that double the cell, at q = (1/2, 0, 0), is 37 cm⁻¹, moving the atoms mostly along c, with 65% of its kinetic energy on La and 28% on S (11% on S4). Under 40 cm⁻¹ the fit can be off by tens of cm⁻¹, and can hide a weak instability. A mode can be low because its atoms are heavy, so these shares needn't show which atom is held most loosely.", "A separate calculation of its harmonic spectrum, by frozen waves, found no imaginary mode at its own wavevectors.", "The remaining notes are on the crystal's structure and ground state.", "At its size, the gap in r²SCAN is typically 20 to 40% too narrow, by our tests, and can be under half the real one."]}, "run_times": {"this_property": ["Drawing of randomly displaced supercells: 2 s on 4 vCPUs (AMD EPYC).", "r²SCAN single point, 50 runs: from 22 s (96 atoms, 4 k-points) to 3.4 min (160 atoms, 2×2×2 k-mesh) on 16 vCPUs, summing to 42 min.", "r²SCAN DFPT permittivity and Born charges with their ground state (32 atoms, 36 k-points, further k-points of its own for the field's response): 2.7 min on 16 vCPUs (Intel Xeon).", "phono3py and FourPhonon, phonon Boltzmann transport with three-phonon scattering and randomly sampled four-phonon processes, after a fit of force constants to given forces (32 atoms, 175 three-phonon q-points): 6.1 min on 16 vCPUs (AMD EPYC).", "Together these used 14 vCPU-hours."]}}